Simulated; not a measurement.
{"formula": "MgAu4Zn2", "space_group": "I4/mmm", "property": "Mössbauer parameters", "of": {"nucleus": "197Au"}, "method": {"name": "r²SCAN", "program": "dft", "known_error": "Those of linear gold(I) were 11 to 38% too small, and those of square-planar gold(III) up to 1.9 mm/s off, most of all where the measured one is near zero."}, "notes": ["Spin–orbit coupling is left out, which can move the gradients at and beside Au. In our tests it moved some heavy elements' by next to nothing, and Bi's in Bi₂Se₃ by over half.", "Where the asymmetry is near 1, the signs and Vzz's axis say little.", "The line was fitted to shifts from −1.47 to +2.45 mm/s, so one outside that range may be further off."], "structure": {"cell": {"a": 6.629, "c": 5.616}, "sites": [["Mg", "2a", 0, 0, 0], ["Au", "8f", 0.25, 0.25, 0.25], ["Zn", "4c", 0, 0.5, 0]], "relaxed_in": "r²SCAN", "starting_structure": "a calculated one from the Alexandria database"}, "values": {"sites": {"Au": {"isomer_shift_mm_per_s": null, "quadrupole_splitting_mm_per_s": 2.79, "Vzz_1e21_V_per_m2": 23.7, "asymmetry": 0.83, "Vzz_axis": "at right angles to c"}}}, "ground_state": {"method": "r²SCAN", "program": "dft", "energy_above_hull_meV_per_atom": 68, "magnetic_order": "none"}, "notes_on_the_results": {"notes": ["The parameters are for atoms at rest. Velocities are for the γ ray of 77.3 keV. The splitting has the sign of eQVzz, for the ground level's tabulated quadrupole moment Q of +547 mb (Stone, IAEA, INDC(NDS)-0833, 2021).", "At Au the isomer shift comes out as +3.05 mm/s.", "By Löwdin's projections in the DFT code, Au's d orbitals hold 9.80 electrons, and dxy + dx²−y² − (dxz + dyz)/2 − dz² is −0.04, with z along the axis of Vzz. These counts move charge from anions to cations, so they compare only between sites with like neighbours, and to about 0.03 electron. A positive imbalance makes Vzz more positive, but uneven p orbitals, which aren't counted, often outweigh it.", "The isomer shift is against a source in Pt, from the density at the nucleus by a straight line that is fitted to the measured shifts of 12 sites. It misses those by nearly a fifth of their range, so the shift isn't given as a value."]}, "run_times": {"this_property": ["r²SCAN single point with electric field gradients (7 atoms, 15×15×15 k-mesh): 24 s on 4 vCPUs (AMD EPYC).", "r²SCAN single point with electric field gradients on a coarser k-mesh as a check (7 atoms, 1,536 k-points): 19 s on 4 vCPUs (Intel Xeon).", "r²SCAN single point (7 atoms, 9×9×9 k-mesh): 19 s on 4 vCPUs (AMD EPYC).", "Together these used 4.1 vCPU-minutes."]}}